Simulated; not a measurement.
{"property": "capture of carriers at a defect's level", "host": "β-Si₃N₄", "formula": "Si3N4", "space_group": "P6_3/m", "defect": "C on a site of Si next to P on a site of Si", "symbol": "C_Si–P_Si", "level": "(-1/-2)", "method": "Every value is calculated by DFT, and not measured, in our plane-wave PAW DFT code. Each is under its method's name: the screened hybrid HSE06; DD-r²SCAN, which is r²SCAN with a share of 1/ε∞ = 0.248 of unscreened exact exchange; the middle-range hybrid HISS; or plain r²SCAN, whose gap is too narrow. The cell has 168 sites, on r²SCAN's lattice, with one mean-value k-point and smooth cutoffs centred on 480 eV (HSE06 and HISS) and 510 eV (DD-r²SCAN and r²SCAN). Each charge's start came from a search of many sites, shapes and spins in r²SCAN and HSE06, on an earlier build. HSE06 relaxed those starts. To find two states that a downhill path joins, one charge's structure is then given the other charge and relaxed. Each method relaxed both states at those spins, and followed each along the line through the minima, with closed shells kept unpolarised. Lower electronic states were searched for at both minima's structures, and not at the other points. The points take a looser SCF tolerance than the default, which moved a test's energy by under 0.2 meV. Where the carrier leaves its orbital on the defect, the difference of the two curves is extended as a straight line. Levels have Kumagai and Oba's correction (Phys. Rev. B 89, 195205), and count from that method's own band edges. The ions beyond the cell are added, as a second vibration that a point charge displaces, to the relaxation energies, Huang–Rhys factors, light, barriers and cross-sections. Cross-sections follow Alkauskas, Yan and Van de Walle (Phys. Rev. B 90, 075202), on each method's anharmonic curves. All take HSE06's electron–phonon coupling with the bands within 26 meV of the edge, uncorrected for the cell's charge, and a point charge's Sommerfeld factor at HSE06's harmonic mean mass. That analysis is by our own code. There is no spin–orbit coupling, dispersion term, vibrational entropy or narrowing of the gap by vibrations.", "lab_check": {"result": "This kind missed most of the marks that were set before it was compared with measurements. Only its levels passed. The figures are HSE06's, mostly for Si, Ge and GaN, and no gate oxide or silicon nitride was checked.", "levels": "Passed in HSE06 and DD-r²SCAN, and missed in the other two. 55 of 57 were found, and missed by 0.13 eV on average (10% of the gap), and by up to 0.67. DD-r²SCAN's missed by 0.13, HISS's by 0.18 and r²SCAN's by 0.28. Differences within a host missed by 0.14 eV, which is 90% of their mean size, though those over 0.2 eV had the right sign in 93% of pairs. The only three in oxides (Ga₂O₃ and ZnO) were all about 0.4 eV too shallow (34 to 71% of their depth). HSE06's gaps of GaN and AlN are 8% too narrow, and the other hybrids' 5 to 16% too wide. Oxides' gaps may be further off.", "relaxation_energies": "Missed. 20 were too large by 0.17 eV on average (53% of the measured mean), as an offset and not a factor, and the other hybrids' were larger still. In GaN about 0.07 eV of that comes from how the measured ones are defined. Changes within a host were good to 28%, and those over 0.1 eV had the right sign in 96% of pairs. Ten phonon energies were 37% too low, largely as they leave out the ions beyond the cell.", "light": "Missed. All 16 energies were too low, by 0.45 eV on average (17%; DD-r²SCAN's missed by 12% and HISS's by 11%) and by up to 1.3 in ZnO, though changes over 0.2 eV within a host all had the right sign. Ten widths in GaN were within 11% on average, but their order was unreliable.", "cross_sections": "Missed badly. 30 of 44 got a value. The 16 that release under three times their relaxation energy were off by a median factor of 10, and by up to 10⁵. The other 14 were off by a median factor of about 6,000, and by up to 10¹⁰ or more, nearly all too low, as were all 7 at attractive centres.", "barriers": "Missed. The cross-sections' own had a value for only 11, which missed by 0.02 eV on average, or as much as their size. Of the 16 classical barriers on the curves, 8 were under 0.1 eV, and the rest were 0.12 to 2.3 eV. So a high barrier or a small cross-section here doesn't show that the real capture is slow."}, "known_error": "A random sample, of 69 levels of 25 defects, was repeated in HSE06 in a cell about twice as large, at one k-point. In gaps over 2 eV the levels moved by 0.3% of the gap on average, the relaxation energies by 1.5% of their mean and the barriers by 5% of theirs. In narrower gaps those were 1.3%, 7% and 27%, the last mostly in a few cases. Cross-sections typically moved under twofold, but at worst by over 10⁵ (in Ge). By the later, fuller set of those repeats, about one in nine distances between the minima, and one in seven Huang–Rhys factors, moved by 10% or more. Searching 26 crossings in all coordinates changed their barriers by about 20% of their mean, and lowered 5 by over 0.1 eV. In a small cell, VASP's HSE06 repeated 172 sums of the two relaxation energies to 0.3% of their mean in the wider gaps, and to 0.5% in the narrower. In one more it ended in another electronic state, and was 55% higher. A barrier that rests on an extended curve is rough. Searching 61 defects again, with three times the random moves, found a lower state at 7 of their 183 stable charges (4%).", "definitions": "Q is the mass-weighted distance along the straight line from the higher charge's minimum (x = 0) to the lower's (x = 1). A charge's relaxation energy is its energy at the other's structure above its own minimum. Its phonon energy is from the cell's curvature along Q about that minimum, and its Huang–Rhys factor counts the phonons in its relaxation. A barrier on the curves is the least classical energy at which the two states meet, with the carrier at its band's edge. Tunnelling or a crossing off the line can make a real activation energy far lower, and a repulsive centre's field adds to it. Marcus's is (released − λ)²/4λ, for the mean relaxation energy λ, where the two are within twofold. A capture is inverted if it releases more than the final charge's relaxation energy. Light's energies are vertical ones, between the level and that band's edge. They're given where they lie in the gap and both charges keep the carrier on the defect, and don't show that it glows. A width is at half height, for a Gaussian. It takes one vibration along the line for all those in the cell, and so is narrower than they would give wherever soft and stiff ones both take part. A cross-section is for direct capture by many phonons alone, into one final structure, and is the coefficient over √(3kT/m), with the density-of-states mass. It leaves out capture through excited or hydrogen-like states, other vibrations, Auger capture and light, so a real one can be far larger. The carrier is taken to be in its band, though many oxides trap holes by themselves. A host's atom between the sites, with an empty site beside it, has sometimes just swung aside by about 1 Å, with its bonds whole. A small v is a vacancy.", "notes_with_values_in_HSE06_unless_they_name_another_method": ["Some of these results are doubtful; see the notes after them."], "band_gap_eV": {"HSE06": 5.77, "DD-r²SCAN": 6.95, "HISS": 6.62, "r²SCAN": 4.99}, "level_above_valence_band_eV": {"HSE06": 4.34, "DD-r²SCAN": 4.61, "HISS": 4.66, "r²SCAN": 3.56}, "distance_between_the_minima_u½Å": {"HSE06": 5.11, "DD-r²SCAN": 5.13, "HISS": 5.23, "r²SCAN": 4.96}, "longest_move_of_an_atom_Å": {"HSE06": 0.6, "DD-r²SCAN": 0.58, "HISS": 0.58, "r²SCAN": 0.59}, "part_of_each_relaxation_energy_from_ions_beyond_the_cell_eV": 0.21, "states": [{"charge": -1, "net_spin_μB": 0, "structure_in_HSE06": "One C lies 0.92 Å from a 4-fold site of Si, with 3 N at 1.48 to 1.53 Å and 1 P at 1.88 Å. One P lies 0.34 Å from a 4-fold site of Si, with 4 N at 1.64 to 1.88 Å and 1 C at 1.88 Å. Those two atoms are 1.88 Å apart.", "relaxation_energy_eV": {"HSE06": 1.63, "DD-r²SCAN": 1.54, "HISS": 1.68, "r²SCAN": 1.38}, "phonon_energy_meV": {"HSE06": 60, "DD-r²SCAN": 58, "HISS": 62, "r²SCAN": 55}, "Huang_Rhys_factor": {"HSE06": 25.0, "DD-r²SCAN": 25.0, "HISS": 25.0, "r²SCAN": 23.0}}, {"charge": -2, "net_spin_μB": 1, "structure_in_HSE06": "One C lies 0.96 Å from a 4-fold site of Si, with 2 N at 1.42 Å and 1 P at 1.77 Å. One P lies 0.77 Å from a 4-fold site of Si, with 3 N at 1.53 to 1.71 Å and 1 C at 1.77 Å. Those two atoms are 1.77 Å apart.", "relaxation_is_a_rough_one_from_an_extended_curve_in": "HSE06, DD-r²SCAN, HISS and r²SCAN", "relaxation_energy_eV": {"HSE06": 3.1, "DD-r²SCAN": 3.28, "HISS": 3.7, "r²SCAN": 2.89}, "phonon_energy_meV": {"HSE06": 42, "DD-r²SCAN": 43, "HISS": 44, "r²SCAN": 41}, "Huang_Rhys_factor": {"HSE06": 70.0, "DD-r²SCAN": 73.0, "HISS": 81.0, "r²SCAN": 66.0}}], "electron_capture": {"reaction": "C_Si–P_Si(-1) + e⁻ → C_Si–P_Si(-2)", "centre": "repulsive", "energy_released_eV": {"HSE06": 1.43, "DD-r²SCAN": 2.34, "HISS": 1.97, "r²SCAN": 1.43}, "barrier_rests_on_an_extended_curve_in": "HSE06, DD-r²SCAN, HISS and r²SCAN", "barrier_on_the_curves_eV": {"HSE06": "0.3 to 0.5, by where the extension begins", "HISS": "0.2 to 0.5, by where the extension begins", "r²SCAN": "0.2 to 0.4, by where the extension begins"}, "Marcus's_barrier_eV": {"HSE06": 0.09}, "absorbed_light_that_frees_the_carrier_eV": {"HSE06": 3.05, "DD-r²SCAN": 3.89, "HISS": 3.65, "r²SCAN": 2.81}, "direct_multiphonon_cross_section_at_300_K_cm²": {"DD-r²SCAN": 1.8e-20}, "in_HSE06": {"coupling_eV_per_u½Å": 0.014, "coupling_taken_at": "C_Si–P_Si(-2)", "Sommerfeld_factor_at_300_K": 0.0019}}, "hole_capture": {"reaction": "C_Si–P_Si(-2) + h⁺ → C_Si–P_Si(-1)", "centre": "attractive", "energy_released_eV": {"HSE06": 4.34, "DD-r²SCAN": 4.61, "HISS": 4.66, "r²SCAN": 3.56}, "barrier_on_the_curves_eV": {"HSE06": "not found, as the level stops moving", "DD-r²SCAN": "not found, as the level stops moving", "HISS": "not found, as the level stops moving", "r²SCAN": "not found, as the level stops moving"}, "Marcus's_barrier_eV": {"HSE06": 0.41}, "emitted_light_eV": {"HSE06": 2.71, "DD-r²SCAN": 3.06, "HISS": 2.98, "r²SCAN": 2.18}, "its_width_at_0_K_eV": {"HSE06": 0.43, "DD-r²SCAN": 0.43, "HISS": 0.43, "r²SCAN": 0.43}, "no_cross_section": "The curves give none."}, "agreement_between_methods": {"the_level_lies": {"in the gap's upper half": "HSE06, DD-r²SCAN, HISS and r²SCAN"}, "the_electron's_capture_is": {"not inverted": "HSE06, DD-r²SCAN, HISS and r²SCAN"}, "the_hole's_capture_is": {"inverted": "HSE06, DD-r²SCAN, HISS and r²SCAN"}, "range_of_λ_among_the_hybrids_as_percent_of_its_mean": 13}, "atoms_in_HSE06": {"orbital_that_takes_the_carrier": "By Löwdin's projections at x = 0.4 and one k-point, which can make like atoms differ, it has 48% on C1 (mostly p), 18% on N3 (mostly p) and 5% on N2 (mostly p), and 3% on the half of the atoms that is furthest from the defect.", "bonds_and_near_distances_that_change_most_Å_from_-1_to_-2": ["N3–C1 1.526 → 2.454", "N6–P1 1.881 → 2.625", "Si3–N3 1.762 → 1.631", "Si2–N6 1.749 → 1.620", "C1–P1 1.882 → 1.771", "N3–P1 1.636 → 1.527"], "columns": "atom | place at x = 0, in Å from the defect's middle | move to x = 1, in Å | moments at x = 0 and 1, in μB | Bader charges likewise", "nearest_atoms": ["C1 | -0.12 -0.08 0.93 | -0.28 -0.16 0.27 | 0.00 0.51 | 0.50 0.12", "P1 | 0.12 0.08 -0.93 | -0.03 -0.07 0.45 | 0.00 0.05 | 3.40 3.48", "N1 | 0.04 -1.41 1.55 | -0.14 -0.11 0.17 | 0.00 0.06 | -1.92 -1.95", "N2 | -1.19 0.76 1.56 | -0.17 -0.06 0.12 | 0.00 0.11 | -1.93 -1.97", "N3 | 1.09 0.60 0.28 | 0.40 -0.05 -0.44 | 0.00 0.06 | -1.86 -2.23", "N4 | -1.31 0.87 -1.24 | 0.06 -0.03 0.13 | 0.00 0.01 | -2.33 -2.31", "N5 | 0.07 -1.56 -1.27 | -0.01 0.03 0.14 | 0.00 0.00 | -2.32 -2.33", "N6 | 1.01 0.61 -2.50 | 0.14 0.09 -0.28 | 0.00 0.00 | -2.25 -2.30", "Si1 | -2.16 1.31 0.23 | -0.04 0.01 0.05 | 0.00 0.02 | 3.18 3.17", "Si2 | 0.29 0.15 -4.03 | 0.05 0.04 -0.07 | 0.00 0.00 | 3.18 3.19", "Si3 | 2.49 1.66 0.34 | 0.11 0.03 -0.17 | 0.00 0.01 | 3.18 3.20", "Si4 | -1.97 1.25 3.10 | -0.10 0.01 0.08 | 0.00 0.03 | 3.16 3.18", "Si5 | 2.42 1.63 -2.57 | 0.05 0.03 -0.09 | 0.00 0.00 | 3.17 3.18"]}, "curves_in_HSE06": {"columns": "x | Q in u½Å | the cell's energy in eV above its own minimum, of C_Si–P_Si(-1) | of C_Si–P_Si(-2). Brackets mark a point that the curve leaves out, as one charge's electrons are changing their state there or before it, and a dash one that wasn't obtained.", "points": ["-0.37 | -1.89 | 2.649 | (4.376)", "-0.29 | -1.48 | 1.436 | (3.263)", "-0.20 | -1.04 | 0.615 | (2.503)", "-0.16 | -0.80 | 0.341 | (2.246)", "0.00 | 0.00 | 0.000 | (1.914)", "0.20 | 1.02 | 0.285 | (1.982)", "0.40 | 2.04 | 0.729 | 1.398", "0.60 | 3.06 | 1.012 | 0.708", "0.80 | 4.09 | 1.170 | 0.200", "1.00 | 5.11 | 1.421 | 0.000", "1.17 | 5.99 | 1.886 | 0.179", "1.31 | 6.70 | 2.508 | 0.612", "1.47 | 7.49 | 3.469 | 1.398", "1.63 | 8.34 | 4.810 | 2.581"]}, "host_crystal": {"primitive_cell_Å": ["0.0000 0.0000 -2.9061", "3.8027 -6.5865 0.0000", "-7.6055 0.0000 0.0000"], "supercell_matrix": [[0, 2, 1], [0, 1, -1], [-4, -1, 0]], "nearest_image_Å": 13.2, "means_over_directions_in_r²SCAN": {"optical_permittivity": 4.02, "static_permittivity": 7.75, "mean_longitudinal_optical_phonon_meV": 130}, "masses_of_one_band_and_valley_in_HSE06": {"electron": {"density_of_states": 0.71, "harmonic_mean": 0.47}, "hole": {"density_of_states": 1.0, "harmonic_mean": 0.96}}}, "notes_on_the_results": {"notes_with_values_in_HSE06_unless_they_name_another_method": ["This C_Si–P_Si(-1) lies 0.28 eV above the lowest that was found at that charge, and so is metastable. The level between the two charges' lowest states is at 4.62 eV from the valence band's edge.", "C_Si–P_Si(-2) is never the lowest charge (a negative U), by at least 0.06 eV: -1 and -3 are equal at 4.56 eV from the valence band's edge.", "In HSE06, DD-r²SCAN, HISS and r²SCAN the level stops moving along the line before it reaches the valence band. An excited state, which an extended curve may follow, or other motions could still take it there, so this doesn't show that holes are captured slowly.", "In HSE06, HISS and r²SCAN the carrier changes its orbital on the defect between the minima. The curves keep to one orbital, so barriers beyond that change are less sure."]}, "run_times": ["HSE06 relaxation and search for lower electronic states in our DFT code, 4 runs (168 atoms): 16 to 30 s each on one H100.", "HSE06 in our DFT code: both charges' relaxations, the points of both curves, and the searches for lower electronic states (168 atoms): 201 s on one H100.", "HSE06 relaxation of the perfect supercell, and band edges in the primitive cell, in our DFT code (168 atoms): 27 s on one H200.", "HSE06 electron–phonon couplings with the band edges in our DFT code (168 atoms): 97 s on one H100.", "DD-r²SCAN in our DFT code: both charges' relaxations, the points of both curves, and the searches for lower electronic states (168 atoms): 208 s on one H100.", "DD-r²SCAN relaxation of the perfect supercell, and band edges in the primitive cell, in our DFT code (168 atoms): 17 s on one H200.", "HISS in our DFT code: both charges' relaxations, the points of both curves, and the searches for lower electronic states (168 atoms): 214 s on one H100.", "HISS relaxation of the perfect supercell, and band edges in the primitive cell, in our DFT code (168 atoms): 37 s on one H200.", "r²SCAN in our DFT code: both charges' relaxations, the points of both curves, and the searches for lower electronic states (168 atoms): 600 s on 32 vCPUs (AMD EPYC 9755).", "r²SCAN relaxation of the perfect supercell, and band edges in the primitive cell, in our DFT code (168 atoms): 12 s on 32 vCPUs (AMD EPYC)."]}